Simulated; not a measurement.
{"formula": "Ga2AsP", "space_group": "I-42d", "property": "point defect", "of": {"defect": "C on As's site"}, "method": {"name": "HSE06 supercell at one k-point, with the atoms held where r²SCAN left them after a search in PBEsol, and corrected for its size", "program": "VASP 6.6.1, with our DFT code for the band gap and the permittivities, and pydefect 0.10.1 for the correction"}, "notes": ["Charges from +1 to −1 were calculated, in a supercell of 48 atoms whose images lie 10.4 Å apart. There, at one mean-value k-point, away from Γ, VASP relaxed ten defect structures with PBEsol, and then, with r²SCAN, the best at each charge that the defect held. A relaxation stops, often at its first step in the second functional, once it is predicted to gain under 4 meV more in the first or 8 meV in the second, and that gain is counted. One that runs out of steps may have up to 50 meV left. The size correction (after Kumagai and Oba) uses a static permittivity of 12.3 to 12.4 by axis.", "Only the nearest neighbours are listed, so longer bonds may be left out.", "A shallow level's depth isn't the hybrid's own, since the model takes its mass and permittivity from the study in r²SCAN.", "The remaining notes are on the crystal's structure and ground state.", "The gap in r²SCAN is typically 20 to 30% too narrow, by our tests."], "caution": "Some of these results are doubtful; see the notes after them.", "values": {"host_band_gap_eV": 2.05, "stable_charges": [0, -1], "transition_levels": [{"charges": "0/-1", "above_valence_band_eV": 0.04, "below_conduction_band_eV": 2.02, "kind": "shallow acceptor"}]}, "structure": {"cell": {"a": 5.558, "c": 11.104}, "sites": [["Ga", "8d", 0.2621, 0.25, 0.125], ["As", "4a", 0, 0, 0], ["P", "4b", 0, 0, 0.5]], "relaxed_in": "r²SCAN", "starting_structure": "a calculated one from the Alexandria database"}, "ground_state": {"method": "r²SCAN", "program": "our DFT code", "energy_above_hull_meV_per_atom": 3, "magnetic_order": "none"}, "notes_on_the_results": {"notes": ["VASP then ran HSE06 on two of the defect's structures and on the perfect cell, with the atoms held. Those are the states that were stable in r²SCAN or might become so, and the hybrid hasn't tested any other charge. The valence-band top is the perfect cell's highest level, moved by r²SCAN's step from its k-point to the true top, and the gap of 2.1 eV is HSE06's by our DFT code.", "As the Fermi level rises through the gap, the defect's charge goes from 0 to −1. (0/−1) is shallow: no deeper state of its hole was found, and a hydrogen-like model with a calculated band mass of 0.4 free-electron masses binds it by roughly 0.036 eV. No positive state was found to be stable in the gap.", "Counting from the valence-band top, the study from r²SCAN's energies, in the same gap, has (0/−1) shallow, about 0.036 eV from the valence-band top by a hydrogen-like model.", "At a charge of −1, it has 4 Ga at 2.05 Å, where As had 4 Ga at 2.45 Å.", "In HSE06 some of the charge is in a band at a charge of 0, so that state is left out.", "These further numbers aren't settled. A state at a charge of 0 isn't counted, since some of the charge is in a band. If it is counted, then by HSE06's own states, at 0 and −1, (0/−1) lies 0.14 eV above the valence-band top. The energy of so spread a hole depends on the cell. At its one k-point, the perfect crystal's highest filled level lies 0.19 eV below the valence-band top, and the hole gains up to 0.13 eV by exchange with itself.", "The remaining notes are on the crystal's structure and ground state.", "An estimate puts this formula's other structure higher. It rests on a stored DFT result in our DFT code's r²SCAN+rVV10, shifted by a fit to the scale of our DFT code's r²SCAN. Only the shift depends on a structure that a learned potential relaxed."], "on_the_method": {"known_error": "Only two deep acceptors' levels were checked, which were 0.06 and 0.13 eV deeper than measured."}}, "run_times": {"this_property": ["Our DFT code, r²SCAN single point (8 atoms, 75 k-points): 8 s on 4 vCPUs (Intel Xeon).", "Our DFT code, HSE06 single point with band energies (8 atoms, 75 k-points, bands at 3 k-points): 26 s on 16 vCPUs (AMD EPYC).", "Our DFT code, r²SCAN single point with band energies (8 atoms, 147 k-points, bands at 4 k-points): 10 s on 4 vCPUs (Intel Xeon).", "Our DFT code, r²SCAN DFPT Γ-point phonons, permittivity and Born charges with their ground state (8 atoms, 5×5×5 k-mesh, 8×8×8 k-mesh for the density and further k-points of its own for the field's response): 42 s on 16 vCPUs (AMD EPYC).", "pydefect, finite-size charge corrections, 10 runs: 2 to 4 s each on 4 vCPUs, summing to 22 s.", "Its runs, timed or not, include those on the perfect crystal, and the semilocal search for the defect's structures."]}}